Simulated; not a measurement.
{"formula": "SrCuO2(O2)", "space_group": "P-1", "property": "effective masses", "method": {"name": "r²SCAN without spin–orbit coupling or phonons, as the bare bands' conductivity masses, averaged over each edge's carriers at 300 K", "program": "The DFT code and BoltzTraP2 26.3.1", "known_error": "We have no test on magnets or on bands as narrow as its holes', whose masses depend strongly on the functional, and whose real carriers often hop as small polarons."}, "notes": ["A carrier's mass is the harmonic mean over directions.", "The distance to the next band is the least at one k-point, among the states within 0.1 eV of the edge.", "The moments are held in their order, which a real crystal may have lost at 300 K. Another order, even of nearly the same energy, can halve or double a heavy mass.", "Values are capped at 50 mₑ. A heavier mass is only rough, and the interpolation's noise can make it far too light.", "Coordinates of k are in the reciprocal axes of the conventional cell.", "The remaining notes are on the crystal's structure and ground state.", "r²SCAN can choose the wrong magnetic order, or give one to a crystal that really has none."], "caution": "Some of these results are doubtful; see the notes after them.", "structure": {"cell": {"a": 4.476, "b": 5.661, "c": 6.469, "alpha": 76.23, "beta": 87.42, "gamma": 86}, "sites": [["Sr", "2i", 0.217, 0.0728, 0.2131], ["Cu", "2i", 0.1937, 0.3979, 0.655], ["O", "2i", 0.0692, 0.707, 0.5089], ["O", "2i", 0.269, 0.1007, 0.8158], ["O", "2i", 0.2882, 0.5942, 0.1216], ["O", "2i", 0.4896, 0.5389, 0.7782]], "relaxed_in": "r²SCAN", "starting_structure": "a calculated one from the Alexandria database"}, "values": {"electron_mass_mₑ": 2.9, "electron_masses_by_direction_mₑ": {"at 32° from c": 1.7, "at 30° from a": 2.3, "at 2° from the normal to the ac plane": "over 50"}, "electron_density_of_states_mass_mₑ": 4.0, "effective_density_of_conduction_states_at_300_K_per_cm3": 2e+20, "conduction_bottom_at": "Γ", "distance_to_the_next_conduction_band_of_its_spin_eV": 0.31, "hole_mass_mₑ": 4.7, "hole_masses_by_direction_mₑ": {"at 38° from the normal to the ac plane": 3.6, "at 44° from a": 4.2, "at 35° from c": 8.5}, "hole_density_of_states_mass_mₑ": 7.4, "effective_density_of_valence_states_at_300_K_per_cm3": 5e+20, "valence_top_at": "near k = (−0.21, 0.19, 0.43)", "distance_to_the_next_valence_band_of_its_spin_eV": 0.07}, "ground_state": {"method": "r²SCAN", "program": "dft", "energy_above_hull_meV_per_atom": 91, "magnetic_order": "antiferromagnetic"}, "notes_on_the_results": {"notes": ["Electrons, whose edge lies at Γ: 1.67 mₑ at 32° from c, 2.34 at 30° from a and 64 at 2° from the normal to the ac plane, with a harmonic mean of 2.88. Their density-of-states mass, with all bands and valleys, is 3.99 mₑ. At the edge's own wavevector, the next band of its spin lies 0.56 eV higher. Among the states within 0.1 eV of the edge, that vertical distance falls to about 0.31 eV.", "HSE06 puts the conduction bottom at zone-boundary point k = (0, 0.5, 0), so the electrons' masses may differ from these.", "HSE06 puts the valence top near k = (−0.12, 0.25, 0.54), so the holes' masses may differ from these.", "The gap of these bands, 1.00 eV, is well under HSE06's, 2.75, so their edges may be other states than the real ones, or have other shapes.", "The remaining notes are on the crystal's structure and ground state.", "Against the structure on which the magnetic orders were first compared, the lowest one's relaxation strains the crystal by up to 3.5% and shifts atoms by up to 0.12 Å.", "Where a spin is spread over several atoms, as here, the gap in r²SCAN was typically about half of HSE06's in our tests."]}, "run_times": {"this_property": ["r²SCAN single point with band energies, 6 runs (12 atoms, 240 k-points, spin-polarised): from 16 s (bands at 1 k-point) to 47 s (bands at 304 k-points) on 16 vCPUs (AMD EPYC), summing to 3.4 min.", "BoltzTraP2, band interpolation and Boltzmann transport (12 atoms, 14 bands, 679 irreducible k-points): 16 s on 4 vCPUs (Intel Xeon).", "Together these used 55 vCPU-minutes."]}}